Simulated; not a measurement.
{"series": "Loss of NMe2 from Al(NMe2)2Z as a radical, in the gas", "what_changes": "the ligand Z, which stays", "about": "These values are gathered from the members' own records, and the series may have further members that aren't given here. A pair of members is compared in the methods that have both. The methods disagree on it if two put it in opposite orders, each by more than any stated margin, and it's otherwise too close to tell if one is within that margin. Signs are counted likewise. A percentage is null where the mean size is within the margin. Agreement between methods doesn't show that they're right.", "quantities": [{"quantity": "the reaction's enthalpy at 298 K, in kJ/mol", "methods_and_checks": ["Single points, in Gaussian bases, on PBE0-D3(BJ) structures, with shared vibrational and spin–orbit terms. CCSD(T) is in a triple-zeta basis, with MP2's correction to quadruple zeta. A member may never have been made. The check that follows covers only the members that are marked as within it. On 36 measured main-group bond enthalpies (nearly all to H, halogens or alkyls, and none of them to Ga or In), ωB97M-V is off by a mean of 10 kJ/mol (3.1%), and passes the marks that were set beforehand."], "members": [{"member": "AlH(NMe2)2 (Z = H)", "ωB97M-V": 390.7, "PBE0-D3(BJ)": 360.0, "r²SCAN-D4": 350.2, "ωB97M(2)": 387.5, "CCSD(T)": 386.0}, {"member": "AlMe(NMe2)2 (Z = Me)", "ωB97M-V": 391.1, "PBE0-D3(BJ)": 359.5, "r²SCAN-D4": 349.9, "ωB97M(2)": 387.2, "CCSD(T)": 386.2}, {"member": "AlCl(NMe2)2 (Z = Cl)", "ωB97M-V": 388.5, "PBE0-D3(BJ)": 357.8, "r²SCAN-D4": 347.4, "ωB97M(2)": 383.9, "CCSD(T)": 384.5}, {"member": "Al(NH2)(NMe2)2 (Z = NH2, amido)", "ωB97M-V": 393.8, "PBE0-D3(BJ)": 361.1, "r²SCAN-D4": 351.4, "ωB97M(2)": 386.1, "CCSD(T)": 386.5}, {"member": "Al(NMe2)3 (Z = NMe2, dimethylamido)", "ωB97M-V": 397.7, "PBE0-D3(BJ)": 364.9, "r²SCAN-D4": 353.9, "ωB97M(2)": 390.4, "CCSD(T)": 390.0}, {"member": "Al(NMe2)2(OH) (Z = OH, hydroxo)", "ωB97M-V": 386.5, "PBE0-D3(BJ)": 355.5, "r²SCAN-D4": 345.2, "ωB97M(2)": 380.5, "CCSD(T)": 381.9}, {"member": "Al(NMe2)2(OiPr) (Z = OiPr, isopropoxo)", "ωB97M-V": 390.7, "PBE0-D3(BJ)": 358.9, "r²SCAN-D4": 348.0, "ωB97M(2)": 383.0, "CCSD(T)": 384.5}], "agreement": {"margin": 4.0, "all methods": {"on_each_member's_sign": {"agree": 7, "disagree": 0}, "on_each_pair's_order": {"agree": 5, "disagree": 0, "too_close_to_tell": 16}}, "PBE0-D3(BJ) against ωB97M-V": {"on_each_member's_sign": {"agree": 7, "disagree": 0}, "on_each_pair's_order": {"agree": 7, "disagree": 0, "too_close_to_tell": 14}, "mean_difference": -31.6, "mean_absolute_difference_as_percent_of_the_mean_size": 8.1, "mean_absolute_difference_in_changes_between_members_as_percent_of_their_mean_size": 24.9}, "r²SCAN-D4 against ωB97M-V": {"on_each_member's_sign": {"agree": 7, "disagree": 0}, "on_each_pair's_order": {"agree": 6, "disagree": 0, "too_close_to_tell": 15}, "mean_difference": -41.9, "mean_absolute_difference_as_percent_of_the_mean_size": 10.7, "mean_absolute_difference_in_changes_between_members_as_percent_of_their_mean_size": 32.1}, "ωB97M(2) against ωB97M-V": {"on_each_member's_sign": {"agree": 7, "disagree": 0}, "on_each_pair's_order": {"agree": 6, "disagree": 0, "too_close_to_tell": 15}, "mean_difference": -5.77, "mean_absolute_difference_as_percent_of_the_mean_size": 1.5, "mean_absolute_difference_in_changes_between_members_as_percent_of_their_mean_size": 53.4}, "CCSD(T) against ωB97M-V": {"on_each_member's_sign": {"agree": 7, "disagree": 0}, "on_each_pair's_order": {"agree": 6, "disagree": 0, "too_close_to_tell": 15}, "mean_difference": -5.63, "mean_absolute_difference_as_percent_of_the_mean_size": 1.4, "mean_absolute_difference_in_changes_between_members_as_percent_of_their_mean_size": 40.4}}}, {"quantity": "the length of the bond that breaks, in Å", "methods_and_checks": ["Relaxed in PBE0-D3(BJ), in the DFT code. On 33 measured gas-phase bond lengths, PBE0-D3(BJ) is off by a mean of 0.009 Å (0.5%), and passes the marks that were set beforehand."], "members": [{"member": "AlH(NMe2)2 (Z = H)", "PBE0-D3(BJ)": 1.777}, {"member": "AlMe(NMe2)2 (Z = Me)", "PBE0-D3(BJ)": 1.782}, {"member": "AlCl(NMe2)2 (Z = Cl)", "PBE0-D3(BJ)": 1.766}, {"member": "Al(NH2)(NMe2)2 (Z = NH2, amido)", "PBE0-D3(BJ)": 1.776}, {"member": "Al(NMe2)3 (Z = NMe2, dimethylamido)", "PBE0-D3(BJ)": 1.777}, {"member": "Al(NMe2)2(OH) (Z = OH, hydroxo)", "PBE0-D3(BJ)": 1.774}, {"member": "Al(NMe2)2(OiPr) (Z = OiPr, isopropoxo)", "PBE0-D3(BJ)": 1.775}]}]}